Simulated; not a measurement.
{"formula": "Ca3Ge4", "space_group": "P6_3/m", "property": "point defect", "of": {"defect": "In on Ge's site", "site": ["Ge", "6h", 0.3697, 0.0563, 0.25]}, "method": {"name": "DD-RSH-CAM supercell at one k-point, with the atoms held where r²SCAN left them after a search in PBEsol, and corrected for its size", "program": "VASP 6.6.1, with our DFT code for the band gap and the permittivities, and pydefect 0.10.1 for the correction", "known_error": "Four deep acceptors' levels were 0.4 to 1.2 eV deeper than measured."}, "notes": ["Only the nearest neighbours are listed, so longer bonds may be left out."], "caution": "Some of these results are doubtful; see the notes after them.", "values": {"host_band_gap_eV": 0.59, "stable_charges": [0, -1], "transition_levels": [{"charges": "0/-1", "above_valence_band_eV": 0.35, "below_conduction_band_eV": 0.24}]}, "structure": {"cell": {"a": 8.711, "c": 15.166}, "sites": [["Ca", "2a", 0, 0, 0.25], ["Ca", "2b", 0, 0, 0], ["Ca", "2c", "1/3", "2/3", 0.25], ["Ca", "12i", 0.0914, 0.4252, 0.5997], ["Ge", "2d", "2/3", "1/3", 0.25], ["Ge", "4f", "1/3", "2/3", 0.0526], ["Ge", "6h", 0.3697, 0.0563, 0.25], ["Ge", "12i", 0.0897, 0.3462, 0.1049]], "relaxed_in": "r²SCAN", "starting_structure": "a calculated one from the Materials Project"}, "ground_state": {"method": "r²SCAN", "program": "our DFT code", "energy_above_hull_meV_per_atom": 13, "magnetic_order": "none"}, "notes_on_the_results": {"notes": ["Those differ slightly, which adds to the error of any difference between the runs, and can by itself fail a check.", "Charges from +1 to −1 were calculated, in a supercell of 126 atoms whose images lie 15.1 Å apart. There, at one mean-value k-point, away from Γ, VASP relaxed eleven defect structures with PBEsol, and then, with r²SCAN, the best at each charge that the defect held. A relaxation stops, often at its first step in the second functional, once it is predicted to gain under 4 meV more in the first or 8 meV in the second, and that gain is counted. One that runs out of steps may have up to 50 meV left. The size correction (after Kumagai and Oba) uses a static permittivity of 26 to 30 by axis, from our DFT code's perturbation theory with r²SCAN. That functional gives this crystal a direct gap of only 0.53 eV, so the permittivity is a rough one, from a coarse k-mesh that avoids the points of high symmetry. Of three sites it is on the one that is lowest at a charge of −1, by 0.01 and 0.50 eV in PBEsol. Its other charges were started only there, and on another site its levels may differ. Of the four sites that Ge has, only three were calculated.", "VASP then ran DD-RSH-CAM on three of the defect's structures and on the perfect cell, with the atoms held. Those are the states that were stable in r²SCAN or might become so, and the hybrid hasn't tested any other charge. The valence-band top is the perfect cell's highest level, moved by r²SCAN's step from its k-point to the true top, and the gap of 0.6 eV is DD-RSH-CAM's by our DFT code. DD-RSH-CAM's share of exact exchange falls from 100% at short range to 5% at long range, which is the inverse of the crystal's electronic permittivity, and is half way between at 0.4 Å.", "A carrier is widely spread in the hybrid. In so small a cell its exchange with itself and the size correction then make its level too deep, so that isn't settled.", "A charge of +1 isn't counted, since its last carriers are probably the band's own, which only so small a cell holds near the defect.", "As the Fermi level rises through the gap, the defect's charge seems to go from +1 to 0, then −1. (+1/0) isn't settled, and came out 0.14 eV above the valence-band top and 0.45 eV below the conduction-band bottom. (0/−1) lies 0.35 eV above the valence-band top and 0.24 eV below the conduction-band bottom.", "Counting from the valence-band top, the study from r²SCAN's energies, in HSE06's gap of 0.7 eV, has (0/−1) at 0.38 eV. That puts (0/−1) 0.32 eV below HSE06's conduction-band bottom.", "At a charge of −1, it has 3 Ge at 2.60 to 2.66 Å and 1 Ca at 3.07 Å, where Ge had 3 Ge at 2.49 Å and 1 Ca at 3.01 Å. At a charge of 0, with one unpaired electron, it has 3 Ge at 2.59 to 2.65 Å and 1 Ca at 3.17 Å, where Ge had 3 Ge at 2.49 Å and 1 Ca at 3.01 Å. At a charge of +1, it has 3 Ge at 2.57 to 2.64 Å, where Ge had 3 Ge at 2.49 Å and 1 Ca at 3.01 Å (of which 1 Ca is now 3.29 Å away).", "At a charge of +1 a carrier has a wide orbital, which in so small a cell gains up to 0.06 eV too much by exchange with itself, so it may be bound that much less.", "The remaining notes are on the crystal's structure and ground state.", "Learned potentials relaxed some other structures of this formula and put them higher, and DFT didn't calculate them, so one may still be lower.", "In r²SCAN, a gap as narrow as this crystal's is often half the real one, or less."]}, "run_times": {"this_property": ["Our DFT code, r²SCAN DFPT permittivity and Born charges with their ground state (42 atoms, 75 k-points, 196-point k-mesh for the density and further k-points of its own for the field's response): 29 min on 16 vCPUs (Intel Xeon).", "Our DFT code, RPA@r²SCAN dielectric matrix at one q-point with its ground state (42 atoms, 1 k-point, 4,158 empty bands, 100 eV screening cutoff): 2.9 min on 16 vCPUs (AMD EPYC).", "Our DFT code, DD-RSH-CAM single point (42 atoms, 2×2×2 k-mesh): 4.2 min on 32 vCPUs (Intel Xeon).", "Our DFT code, DD-RSH-CAM's screened stand-in single point with band energies (42 atoms, 2×2×2 k-mesh, bands at 3 k-points): 6.5 min on 32 vCPUs (Intel Xeon).", "Our DFT code, r²SCAN single point (42 atoms, 18 k-points): 36 s on 4 vCPUs (Intel Xeon).", "Our DFT code, HSE06 single point with band energies (42 atoms, 2×2×2 k-mesh, bands at 3 k-points): 6.2 min on 32 vCPUs (Intel Xeon).", "Our DFT code, r²SCAN single point with band energies (42 atoms, 32 k-points, bands at 4 k-points): 17 s on 16 vCPUs (AMD EPYC).", "Our DFT code, r²SCAN DFPT permittivity and Born charges with their ground state (42 atoms, 18 k-points): 22 min on 16 vCPUs (AMD EPYC).", "Our DFT code, r²SCAN DFPT Γ-point phonons with their ground state (42 atoms, 18 k-points): 5.1 h on 16 vCPUs (AMD EPYC).", "pydefect, finite-size charge corrections, 12 runs: 2 to 3 s each on 4 vCPUs, summing to 34 s.", "Its runs, timed or not, include those on the perfect crystal, and the semilocal search for the defect's structures."]}}